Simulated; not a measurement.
{"formula": "Cu2MnGeS4", "space_group": "I-42m", "property": "electronic permittivity and Born charges", "method": {"name": "HSE06 perturbation theory, with the ions held, on the structure from r²SCAN, in its magnetic order and averaged over that order's domains", "program": "dft", "known_error": "In our tests of HSE06 on 15 magnetic insulators, beside four in which it gave no value or didn't finish, the electronic permittivity was typically 6% from the measured one, and no crystal's mean error was much over 10%, except in two compounds of Eu, whose values were 20 and 51% too high."}, "notes": ["The indices and the reflectance, at normal incidence, hold well below the gap and above the vibrations, and the polarisability is by Clausius and Mossotti's relation. A single permittivity is a mean over directions, and the single index and the reflectance follow from the mean electronic permittivity. The principal indices are listed lowest first, and the birefringence is their spread.", "Tensors have x along a and y in the plane of a and b, and a Born tensor is that of the atom at its site's listed position, with a row for each direction of the field.", "The structure's stability wasn't tested in HSE06.", "The remaining notes are on the crystal's structure and ground state.", "r²SCAN can choose the wrong magnetic order, or give one to a crystal that really has none."], "caution": "Some of these results are doubtful; see the notes after them.", "values": {"electronic_permittivity": 6.56, "refractive_index": 2.56, "principal_refractive_indices": [2.536, 2.536, 2.609], "birefringence": 0.072, "reflectance_below_the_gap": 0.192, "electronic_polarisability_Å3_per_formula_unit": 23.5, "electronic_permittivity_tensor": [[6.43, 0, 0], [0, 6.43, 0], [0, 0, 6.81]], "born_charges_e": [{"site": "Cu", "mean": 0.7, "tensor": [[0.71, -0.13, 0], [0.13, 0.71, 0], [0, 0, 0.66]]}, {"site": "Mn", "mean": 2.07, "tensor": [[2.31, 0, 0], [0, 2.31, 0], [0, 0, 1.6]]}, {"site": "Ge", "mean": 2.98, "tensor": [[2.93, 0, 0], [0, 2.93, 0], [0, 0, 3.08]]}, {"site": "S", "mean": -1.61, "tensor": [[-1.66, -0.59, 0], [-0.59, -1.66, 0], [0.22, 0.22, -1.5]]}]}, "structure": {"cell": {"a": 5.39, "c": 10.455}, "sites": [["Cu", "4d", 0, 0.5, 0.25], ["Mn", "2a", 0, 0, 0], ["Ge", "2b", 0, 0, 0.5], ["S", "8i", 0.2364, 0.2364, 0.3712]], "relaxed_in": "r²SCAN", "starting_structure": "a calculated one from the Alexandria database"}, "ground_state": {"method": "r²SCAN", "program": "dft", "energy_above_hull_meV_per_atom": 0, "magnetic_order": "antiferromagnetic"}, "notes_on_the_results": {"notes": ["Where the gap without exact exchange is narrow or closed, as it is here, HSE06's electronic permittivity can be far off.", "The remaining notes are on the crystal's structure and ground state.", "Without a U, the gap in r²SCAN of a compound with moments on an open d shell can be several times too narrow."]}, "run_times": {"this_property": ["HSE06 single point (16 atoms, 30 k-points, spin-polarised): 88 s on 16 vCPUs (Intel Xeon).", "HSE06 DFPT permittivity and Born charges with their ground state (16 atoms, 30 k-points, further k-points of its own for the field's response, spin-polarised): 18 min on 32 vCPUs (Intel Xeon).", "Together these used 9.9 vCPU-hours."]}}